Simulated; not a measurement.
{"formula": "CsCuAm2Se4", "space_group": "Cmcm", "property": "magnetic ground state among collinear orders", "method": {"name": "r²SCAN+rVV10", "program": "dft", "known_error": "On compounds of Ce, Yb and the actinides in our tests, it told rightly whether a magnet has a net moment or is an antiferromagnet in 29 of 41, and gave moments to 30 of 43 that have no magnetic order."}, "notes": ["The moments are spins alone, and a site's is that within a sphere whose radius is about 0.4 of its atom's shortest bond.", "A label such as Se1 counts that element's sites, in the structure's order.", "The values with spin–orbit coupling rest on a further run, with no atom moved and the spins started along c. All the others leave it out.", "The polarisation is averaged over about 0.1 eV.", "Nearly all the compounds of Am from which the hull is built are copies of like elements' compounds, so a missing competing phase is likelier than usual.", "A partly filled 5f shell has several states in r²SCAN, and a calculation can end in one that is up to 0.1 eV per atom above the lowest, with another gap and another ranking of the magnetic orders. In our tests against measurement, r²SCAN bound trivalent americium too weakly, by about 0.8 eV for each Am atom, and tetravalent by 0.4. So it can make americium divalent where it really isn't.", "The moments on americium are the spins alone, without the orbital moment. In trivalent americium, the usual kind, the orbital moment cancels the spin, so americium may really have no moment.", "The fillings of the 5f orbitals in these states weren't compared, so some of the difference between them may not be a coupling of the spins.", "r²SCAN+rVV10 can give a metal moments that are too large, or that the real one lacks, and can choose the wrong order."], "caution": "Some of these results are doubtful; see the notes after them.", "values": {"magnetic_order": "ferromagnetic", "kind_of_order_is_decided_in_this_method": true, "net_moment_μB_per_formula_unit": 12.0, "magnetisation_T": 0.62, "site_moments_μB": {"Cu": -0.17, "Am": 6.07, "Se1": -0.14, "Se2": -0.12, "Se3": -0.14}, "spin_polarisation_at_fermi_level_percent": 100, "whole_band_gap_of_the_insulating_spin_eV": 2.19, "with_spin_orbit": {"sizes_of_spin_moments_μB": {"Cu": 0.14, "Am": 5.85}, "net_spin_moment_μB_per_formula_unit": 11.72}, "without_it_on_the_same_k_points": {"sizes_of_spin_moments_μB": {"Cu": 0.17, "Am": 6.07}, "net_spin_moment_μB_per_formula_unit": 12.0}, "list_of_orders": [{"order": "parallel spins", "energy_meV_per_magnetic_atom": 0}, {"order": "spins opposed in none of the Am–Am pairs at 4.20 Å, all at 4.28 Å, none at 4.36 Å, none at 5.57 Å and all at 6.00 Å", "energy_meV_per_magnetic_atom": 34}, {"order": "spins opposed in none of the Am–Am pairs at 4.20 Å, none at 4.28 Å, none at 4.36 Å, all at 5.57 Å and none at 6.00 Å", "energy_meV_per_magnetic_atom": 39}, {"order": "spins opposed in none of the Am–Am pairs at 4.20 Å, none at 4.28 Å, all at 4.36 Å, none at 5.57 Å and none at 6.00 Å", "energy_meV_per_magnetic_atom": 72}, {"order": "spins opposed in none of the Am–Am pairs at 4.20 Å, all at 4.28 Å, none at 4.36 Å, all at 5.57 Å and all at 6.00 Å", "energy_meV_per_magnetic_atom": 77}]}, "structure": {"cell": {"a": 4.204, "b": 14.736, "c": 14.471}, "sites": [["Cs", "4c", 0, 0.1041, 0.25], ["Cu", "4c", 0, 0.8325, 0.25], ["Am", "8f", 0, 0.3664, 0.0577], ["Se", "4a", 0, 0, 0], ["Se", "4c", 0, 0.4175, 0.25], ["Se", "8f", 0, 0.2584, 0.6105]], "relaxed_in": "r²SCAN+rVV10", "starting_structure": "a guess, made by putting other elements into another crystal's structure, with its cell estimated from like compounds, by learned potentials and a fit to DFT's volumes"}, "ground_state": {"method": "r²SCAN+rVV10", "program": "dft", "energy_above_hull_meV_per_atom": 0}, "notes_on_the_results": {"notes": ["By their coarse meshes of k-points, the list's energies can be several meV off.", "The pairs that Se bridges at over 140° are Am–Se–Cu at 5.33 Å (180°), all opposed; and Am–Se–Am at 5.57 Å (150°) and 6.00 Å (180°), all parallel.", "This is the lowest state found from 13 collinear starts. The list's distances and energies, per Am, are from rougher runs with fewer k-points, on the structure relaxed from parallel spins. With the two compared states relaxed and with the full k-points, the best other state lies 32 meV per Am higher. The list leaves out further states, from +87 up.", "It is a half-metal, with its gap in the minority spin. r²SCAN puts the filled 5f levels of americium too high and the empty ones too low, which can close a gap, and then makes its magnetic order and spin polarisation unreliable.", "Spin–orbit coupling takes the ground state's density of states at the Fermi level from 0.62 to 0.86 per eV per atom. So large a change may come from a sharp peak, and is then unreliable."]}}